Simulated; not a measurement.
{"formula": "Y2MnF8", "space_group": "C2/m", "property": "magnetic ordering temperature, exchange couplings and magnons", "method": {"name": "r²SCAN+U (U = 1.7 eV on Mn) fit to collinear orders' energies, with a classical Monte Carlo", "program": "The DFT code and UppASD 6.0.2", "known_error": "On oxides and fluorides with a U it was mostly too low, and came within a quarter of the measured ordering temperature for 7 of 9 in our first test but only 1 of 11 in a second, where it gave 0.1 to 2 times the measured one, and it was far too high for a ferromagnetic iodide."}, "notes": ["The couplings are from the energies of collinear orders, with the relaxed crystal held. 10 runs were made, in cells of up to 22 atoms. The k-meshes have 40 to 60 points.", "The Curie–Weiss temperature is much rougher than an ordering temperature, and can have the wrong sign where couplings compete.", "A coupling's neighbours are the number of such pairs that an atom of its first site has, on average.", "With the same couplings, quantum spins S would have mean-field and Curie–Weiss temperatures (S + 1)/S times as large as these classical ones.", "With a U the couplings and magnons may still be too strong. Classical spins order too low, which can hide that in the temperature.", "The remaining notes are on the crystal's structure and ground state.", "In our tests on five chlorides and bromides, the gap in r²SCAN with a U was up to 1.5 eV too narrow. We have tested no fluoride, whose gap may be several eV too narrow.", "r²SCAN+U can choose the wrong magnetic order, or give one to a crystal that really has none."], "caution": "Some of these results are doubtful; see the notes after them.", "structure": {"cell": {"a": 14.352, "b": 3.612, "c": 5.321, "beta": 109.79}, "sites": [["Y", "4i", 0.3262, 0, 0.317], ["Mn", "2a", 0, 0, 0], ["F", "4i", 0.0936, 0, 0.4305], ["F", "4i", 0.1773, 0, 0.9619], ["F", "4i", 0.2813, 0, 0.676], ["F", "4i", 0.4596, 0, 0.1814]], "relaxed_in": "r²SCAN+U (U = 1.7 eV on Mn)", "starting_structure": "a calculated one from the Alexandria database"}, "values": {"neel_temperature_K": null, "mean_field_temperature_K": 6.9, "curie_weiss_temperature_K": -7.1, "model_keeps_the_order": true, "magnon_bandwidth_meV": 0.71, "fastest_magnon_speed_km_per_s": 0.39, "mean_spins_with_what_they_induce_μB": {"Mn": 5.0}, "chief_couplings": [{"pair": "Mn–Mn", "distance_Å": 3.61, "neighbours": 2, "spins": "opposed", "J_meV": -0.89}, {"pair": "Mn–Mn", "distance_Å": 5.32, "neighbours": 2, "spins": "opposed", "J_meV": -0.02}, {"pair": "Mn–Mn", "distance_Å": 6.43, "neighbours": 4, "spins": "parallel", "J_meV": -0.01}]}, "ground_state": {"method": "r²SCAN+U", "program": "dft", "energy_above_hull_meV_per_atom": 47, "magnetic_order": "antiferromagnetic"}, "notes_on_the_results": {"notes": ["They are fitted to E = −Σ J e·e over pairs of unit vectors, so a positive J favours parallel spins. There are 4 couplings, out to 7.4 Å, which take in those of longer bonds. Of the couplings, 1 is too small to tell from none, and taken as none. The fit has no separate term for one bond within that reach, at 7.22 Å, so its coupling is either missing or taken in by others. The model lacks a coupling between spins two steps apart along a row of neighbours, at 7.2 Å, which no order in a merely doubled cell can show. The fit misses the energies by 0.00 meV per spin, where those energies span 1.8 meV per spin.", "All of one atom's couplings add up to: Mn +1.78 meV. In such a sum each counts as positive where it favours this order. In the model, parallel spins lie 1.8 meV per spin above this order, with the structure held.", "In the model this order is stable against every small turn, so no spiral, canting or other order lies lower. But the coupling that the model lacks, two steps along a row, can turn such an order into a spiral, and usually lowers the ordering temperature. So a spiral isn't ruled out for the crystal.", "In a classical Monte Carlo (UppASD) it orders at 0.65 K, against 6.9 K in mean field. Its couplings of over a twentieth of the strongest join the spins only into chains. The Monte Carlo's figure then rests on what little holds the order together, and on the shape of the sample that was simulated, so it isn't given as a value. Whether and where the real crystal orders would also depend on quantum fluctuations and on the anisotropy, which is left out.", "The magnons are from linear spin-wave theory without anisotropy. The long waves' speed in the slowest direction couldn't be settled."]}, "run_times": {"this_property": ["r²SCAN+U single point, 8 runs (22 atoms, spin-polarised): from 8 s (54 k-points) to 11 s (45 k-points) on 16 vCPUs (AMD EPYC), summing to 72 s.", "r²SCAN+U single point, 2 runs (22 atoms, 40 k-points, spin-polarised): 15 to 18 s each on 4 vCPUs (AMD EPYC).", "UppASD, classical Heisenberg Monte Carlo temperature scan with the model's ground state and spin waves (2 spins and 8 couplings per cell, supercells of some thousands of spins): 18 s on 16 vCPUs (Intel Xeon).", "Together these used 26 vCPU-minutes."]}}